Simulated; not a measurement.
{"formula": "Hg2GeO4", "space_group": "Fddd", "property": "point defect", "of": {"defect": "O vacancy"}, "method": {"name": "HSE06 supercell at one k-point, with the atoms held where r²SCAN+rVV10 left them after a search in PBEsol, and corrected for its size", "program": "VASP 6.6.1, with our DFT code for the band gap and the permittivities, and pydefect 0.10.1 for the correction", "known_error": "Seven anion vacancies' levels were 0.5 eV from measured ones on average."}, "notes": ["Charges from +2 to 0 were calculated, in a supercell of 56 atoms whose images lie 10.2 Å apart. There, at one mean-value k-point, away from Γ, VASP relaxed eight defect structures with PBEsol, and then, with r²SCAN+rVV10, the best at each charge that the defect held. A relaxation stops, often at its first step in the second functional, once it is predicted to gain under 4 meV more in the first or 8 meV in the second, and that gain is counted. One that runs out of steps may have up to 50 meV left. The size correction (after Kumagai and Oba) uses a static permittivity of 8.8 to 14.6 by axis.", "VASP then ran HSE06 on three of the defect's structures and on the perfect cell, with the atoms held. Those are the states that were stable in r²SCAN or might become so, and the hybrid hasn't tested any other charge. The valence-band top is the perfect cell's highest level, moved by r²SCAN's step from its k-point to the true top, and the gap of 2.3 eV is HSE06's by our DFT code. These values leave out spin–orbit coupling, which hardly changes the ground state's gap.", "Only the nearest neighbours are listed, so longer bonds may be left out.", "The remaining notes are on the crystal's structure and ground state.", "The gap in r²SCAN+rVV10 is typically 20 to 30% too narrow, by our tests."], "caution": "Some of these results are doubtful; see the notes after them.", "values": {"host_band_gap_eV": 2.29, "stable_charges": [2, 0], "further_charges_may_be_stable": true, "transition_levels": [{"charges": "+2/0", "above_valence_band_eV": 1.67, "below_conduction_band_eV": 0.62}]}, "structure": {"origin_choice": 2, "cell": {"a": 6.639, "b": 10.483, "c": 11.529}, "sites": [["Hg", "16f", 0.125, 0.4512, 0.125], ["Ge", "8a", 0.125, 0.125, 0.125], ["O", "32h", 0.0187, 0.268, 0.4584]], "relaxed_in": "r²SCAN+rVV10", "starting_structure": "a measured one from the Crystallography Open Database"}, "ground_state": {"method": "r²SCAN+rVV10", "program": "our DFT code", "energy_above_hull_meV_per_atom": 18, "magnetic_order": "none"}, "notes_on_the_results": {"notes": ["As the Fermi level rises through the gap, the defect's charge goes from +2 to 0. (+2/0) lies 1.67 eV above the valence-band top and 0.62 eV below the conduction-band bottom. It takes more than one electron at once (negative U), and there the charge +1 lies 0.30 eV higher. No negative state was found to be stable in the gap.", "Counting from the valence-band top, the study from r²SCAN+rVV10's energies, in the same gap, has (+2/0) at 1.49 eV.", "At a charge of +2, one Ge atom nearby moves 1.0 Å away from the site, and then has 4 O at 1.74 to 1.90 Å. At a charge of 0, its nearest Ge (at first 1.76 Å away) moves about 0.3 Å inwards, and its nearest Hg (at first 2.07 Å away) moves about 0.4 Å inwards.", "No run was made at a negative charge, since the search stops where PBEsol shows no level of the defect's own for more electrons, so such a state isn't ruled out.", "The remaining notes are on the crystal's structure and ground state.", "Learned potentials relaxed some other structures of this formula and put them higher, and DFT didn't calculate them, so one may still be lower."]}, "run_times": {"this_property": ["Our DFT code, r²SCAN single point, 2 runs (14 atoms): 8 s (45 k-points) and 15 s (6×6×6 k-mesh) on 4 vCPUs (AMD EPYC).", "Our DFT code, r²SCAN single point with band energies, 3 runs (14 atoms): from 8 s (45 k-points, bands at 12 k-points) to 14 s (45 k-points, bands at 58 k-points) on 4 vCPUs (AMD EPYC), summing to 33 s.", "Our DFT code, HSE06 single point with band energies (14 atoms, 105 k-points, bands at 3 k-points): 2.0 min on 16 vCPUs (AMD EPYC).", "Our DFT code, r²SCAN DFPT Γ-point phonons, permittivity and Born charges with their ground state (14 atoms, 5×5×5 k-mesh, further k-points of its own for the field's response): 86 s on 16 vCPUs (AMD EPYC).", "pydefect, finite-size charge corrections, 8 runs: 2 to 3 s each on 4 vCPUs (AMD EPYC), summing to 18 s.", "Its runs, timed or not, include those on the perfect crystal, and the semilocal search for the defect's structures."]}}